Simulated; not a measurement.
{"subject": "Segregation of Ti in place of Ni to the Σ11 (113)[1-10] symmetric tilt boundary of NiSi2 (fluorite)", "series": ["Guests in place of Ni at the Σ11 (113)[1-10] symmetric tilt boundary of NiSi2 (fluorite), in which the guest changes", "Ti in place of Ni at the grain boundaries of NiSi2 (fluorite), in which the boundary changes"], "method": "Plane-wave PAW r²SCAN, at a cutoff of 480 eV, with no spin–orbit coupling, zero-point energy or entropy. The periodic cell has 126 sites and one guest for every 0.72 nm² of the boundary, 8.5 Å from its images. Its size is fixed, and its second boundary, whose atoms are held, is 11.7 Å away. The learned potential PET-MAD proposed forms at the boundary from 29 starts. r²SCAN relaxed 4 of those forms, mostly the likeliest to be lowest. The perfect crystal, in a cell of 96 sites, was searched likewise. Throughout, the perfect crystal included, the guest replaces one Ni atom. It may prefer another sort of site, which isn't compared here. A guest beside a vacancy wasn't tried, and a large one may lie lower there. Relaxations ran to 0.015 eV/Å, looser than the program's default, on 5 k-points with a Gaussian smearing of 0.25 eV. Each energy is a single point on 35 k-points, at a smearing of 0.15 eV, with a search for lower electronic states, extrapolated to no smearing. In those the program solves a few k-points and interpolates to the rest, which isn't its default, and the search's trials take a coarser mesh. The other cells' meshes are about as dense. The other methods are such single points on r²SCAN's lowest structures, scaled to their own volume of NiSi2: PBEsol (360 eV, lengths × 1.0007) and RPBE (360 eV, lengths × 1.0174). Neighbours are an element's atoms up to 1.25 times as far as its nearest. A segregation energy is a form's energy less that of the guest's lowest form in the perfect crystal, so a negative one means that the boundary binds it. Whether the guest would dissolve or precipitate isn't tested.", "known_errors": "In our tests on 6 cases in conducting compounds, twice the area moved the lowest segregation energy by 0.03 eV on average (3% of the mean size, and at most 0.05 eV), and the change in the work of separation by 0.02 eV on average (2% of the mean size, and at most 0.03 eV). Harder searches on other potentials found a form over 0.05 eV lower, in the bulk or at the boundary, in 1 of 20 random cases, and on the faces in 1 of 20. The wider cells were of NiAl, RuAl and TiN, the searches were in those, ZrN and TaN, and neither had a silicide or an antisite. ", "lab_check": "Too few measurements could be compared to pass or fail our segregation energies in conducting compounds. Against the only one, a loosely measured free energy in NiAl, r²SCAN bound the guest too strongly, by 438% of the measured size.", "clean_boundary": {"method": "r²SCAN", "crystal": "fluorite", "sigma": 11, "disorientation_deg": 50.48, "energy_J_m2": 0.734, "excess_volume_A": 0.31, "work_of_separation_J_m2": 2.15, "roomiest_hole_radius_A": 2.31, "roomiest_hole_radius_in_the_bulk_A": 2.33, "repeat_in_coincidence_cells": 1, "found_by": "A search of 2,707 trials on interatomic potentials, ranked by the learned PET-MAD, varied the grains' slide, the boundary's number of atoms and its repeat, at the crystal's composition. r²SCAN relaxed the lowest candidates, and this is the lowest of those that ended soundly, or the simplest that ties with it."}, "in_the_perfect_crystal": [{"form": "off its site, with one Ni site left empty 2.6 Å away", "r²SCAN": {"site_without_the_guest": {"neighbours": "8 Si at a mean 2.33 Å", "Voronoi_volume_A3": 11.0}, "guest_off_that_site_A": 2.62, "guest_to_neighbours_A": {"Si": [2.44, 2.44, 2.44, 2.44, 2.49, 2.49, 2.49, 2.49], "Ni": [2.79, 2.79, 2.79, 2.79, 2.8]}, "guest_Voronoi_volume_A3": 11.6, "largest_move_of_the_host_A": 0.15, "guest_Bader_charge_e": 1.1}}], "at_the_boundary": [{"form": "in place of Ni, 1.3 Å from the plane", "such_places_per_nm2": 8.31, "r²SCAN": {"site_without_the_guest": {"neighbours": "7 Si at a mean 2.31 Å", "Voronoi_volume_A3": 11.8}, "guest_off_that_site_A": 0.76, "guest_to_neighbours_A": {"Si": [2.43, 2.47, 2.47, 2.56, 2.64, 2.67, 2.78, 2.79], "Ni": [3.08, 3.23, 3.29]}, "guest_Voronoi_volume_A3": 15.4, "largest_move_of_the_host_A": 1.51, "guest_Bader_charge_e": 1.22, "segregation_energy_eV": -0.95}}, {"form": "in place of Ni, on the plane (the roomiest site)", "such_places_per_nm2": 4.16, "r²SCAN": {"site_without_the_guest": {"neighbours": "8 Si at a mean 2.41 Å", "Voronoi_volume_A3": 12.5}, "guest_to_neighbours_A": {"Si": [2.52, 2.52, 2.53, 2.53, 2.56, 2.57, 2.57, 2.59]}, "guest_Voronoi_volume_A3": 14.7, "largest_move_of_the_host_A": 0.23, "guest_Bader_charge_e": 1.2}}, {"form": "off its site, 2.5 Å from the plane, with one Ni site (the tightest) left empty 2.6 Å away", "such_places_per_nm2": 8.31, "r²SCAN": {"site_without_the_guest": {"neighbours": "8 Si at a mean 2.34 Å", "Voronoi_volume_A3": 11.1}, "guest_off_that_site_A": 2.64, "guest_to_neighbours_A": {"Si": [2.43, 2.44, 2.46, 2.48, 2.48, 2.49, 2.61, 2.8], "Ni": [2.6, 2.8, 2.8, 2.82, 2.88]}, "guest_Voronoi_volume_A3": 12.2, "largest_move_of_the_host_A": 0.22, "guest_Bader_charge_e": 1.18}}], "lowest_form": {"segregation_energy_eV": {"r²SCAN": -0.95, "PBEsol": -0.84, "RPBE": -0.84}, "agreement": "The methods agree on the sign. In r²SCAN, PBEsol and RPBE the boundary binds the guest. They span 0.11 eV, or 12% of the largest."}, "cohesion": {"method": "The cell is parted at the weakest cut that was found for the clean boundary (others may be as weak) by 13 Å of vacuum, with a dipole correction, and relaxed. The change in the work of separation is the guest's energy on the faces less that in its lowest form at the boundary (Rice and Wang's measure), so a positive one strengthens it and a negative one embrittles it. This is ideal brittle parting, with no plasticity, and it matters only as far as the guest gathers there. r²SCAN relaxed 3 of the potential's forms on the faces.", "lab_check": "Too few measurements could be compared to pass or fail our changes to cohesion in conducting compounds. r²SCAN had the right sign for 0 of 2 guests that mechanical tests find to strengthen NiAl's boundaries, or for 2 of 2 with the guest left where the cut finds it. No other compound was checked.", "with_the_guest_in_its_lowest_form_on_or_just_under_either_face": {"form": "0.9 Å beneath the outermost plane of a face that ends in Ni and Si, though open to the vacuum, with one Ni site left empty 2.6 Å away", "r²SCAN": {"site_without_the_guest": {"neighbours": "5 Si at a mean 2.29 Å"}, "guest_off_that_site_A": 2.58, "guest_to_neighbours_A": {"Si": [2.43, 2.46, 2.52, 2.53, 2.55, 2.64, 2.68], "Ni": [2.74, 2.75, 2.84, 2.92]}, "largest_move_of_the_host_A": 0.82, "guest_Bader_charge_e": 1.27, "change_in_work_function_eV": -0.21, "segregation_energy_eV": -1.44}, "change_in_work_of_separation_eV_per_guest": {"r²SCAN": -0.49, "PBEsol": -0.48, "RPBE": -0.35}, "at_this_coverage": {"r²SCAN": {"J_m2": -0.11, "percent_of_the_clean_work": -5.1}}, "agreement": "The methods agree on the sign. In r²SCAN, PBEsol and RPBE it lowers the work of separation of the boundary. They span 0.14 eV, or 29% of the largest."}, "with_the_guest_left_where_that_cut_finds_it": {"form": "in place of Ni, in the outermost plane of a face that ends in Ni and Si", "r²SCAN": {"site_without_the_guest": {"neighbours": "5 Si at a mean 2.29 Å"}, "guest_off_that_site_A": 0.51, "guest_to_neighbours_A": {"Si": [2.49, 2.5, 2.54, 2.59, 2.59]}, "largest_move_of_the_host_A": 0.24, "guest_Bader_charge_e": 1.25, "change_in_work_function_eV": -0.63, "segregation_energy_eV": -1.14}, "change_in_work_of_separation_eV_per_guest": {"r²SCAN": -0.18, "PBEsol": 0.15, "RPBE": 0.16}, "at_this_coverage": {"r²SCAN": {"J_m2": -0.04, "percent_of_the_clean_work": -1.9}}, "agreement": "The methods disagree on the sign. In r²SCAN it lowers the work of this parting, which isn't the easiest. In PBEsol and RPBE it raises the work of this parting, which isn't the easiest. They span 0.34 eV, or 189% of the largest."}}, "structure": {"about": "The lowest form at the boundary, relaxed in r²SCAN, in Å, from the guest outwards. The boundary is normal to z.", "cell": [[5.713, -6.316, 0.0], [5.713, 6.316, 0.0], [0.0, 0.0, 23.364]], "atoms": "Ti 0.00 0.00 0.00; Si -1.17 1.63 1.37; Si -0.47 -2.42 0.04; Si 1.43 0.77 -1.86; Si 1.81 -0.30 1.79; Si -0.36 -1.04 -2.40; Si -0.33 2.55 -0.74; Si -2.10 -0.67 1.69; Si -2.19 0.65 -1.61; Ni -0.32 0.17 3.06; Ni 3.16 0.16 -0.61; Ni 1.52 -2.60 1.32; Si -0.35 -2.20 2.63; Ni -0.39 -3.39 -2.04; Ni -2.31 -2.94 1.37; Si 3.43 -2.05 0.00; Si -3.53 1.39 1.28; Ni 1.54 3.11 -2.08; Ni -0.40 3.83 1.37; Ni 1.52 -0.50 -3.85; Si 1.55 -3.80 -0.79; Si 3.36 2.43 -0.80; Si 3.87 1.07 1.34; Ni -2.25 3.02 -2.01; Ni -4.23 0.19 -0.57; Si -0.35 2.55 3.43; Si 3.40 -1.02 -2.54; Ni -2.24 -0.47 -3.76; Si 1.55 4.19 0.00; Si 1.53 -2.76 -3.23; Si 1.50 0.72 4.38; Si 1.54 1.85 -4.07; Ni 3.40 0.15 3.38; Si -2.25 -2.72 -3.25; Si 3.45 -2.03 2.68; Si -0.38 3.59 -3.26; Si -2.20 0.69 4.35; Si -2.24 1.83 -4.00; Si -4.17 -0.96 -2.53; Si -0.38 0.08 -5.00; Ni -4.04 0.12 3.14; Si 1.55 4.14 2.62; Si -0.32 -1.01 5.09; Si 1.58 -3.81 3.40; Si 3.44 2.43 3.48; Ni -0.32 -3.30 4.65; Ni -0.36 2.40 -5.23; Ni 1.54 3.05 4.68; Si -0.47 -5.71 -1.67; Ni -2.25 3.02 4.68; Si -0.37 -4.51 -4.03; Si 3.43 0.08 -5.01; Si 1.53 -1.68 -5.80; Si 0.15 6.08 1.31; Si 3.47 -1.04 5.25; Si -2.26 -1.65 -5.75; Si -4.17 0.09 -4.96; Ni 1.53 -0.47 6.43; Si -4.13 -1.00 5.14; Si 1.56 -2.74 5.90; Ni 3.45 2.40 -5.22; Ni 1.55 -3.93 -5.21; Ni -2.22 -0.49 6.39; Si -2.24 -2.75 5.88; Si -0.35 3.60 5.91; Ni -0.40 5.83 -3.80; Si 1.55 1.84 6.69; Ni -0.38 -1.12 -7.01; Si -0.30 -5.66 4.33; Si -2.24 1.82 6.68; Si 1.54 2.94 -6.51; Si -0.36 -3.39 -6.49; Si -0.32 1.23 -7.29; Si -0.38 4.65 -5.77; Si -2.27 2.93 -6.49; Si -0.35 0.09 7.65; Ni 3.44 -1.11 -7.01; Si -0.33 -4.48 6.67; Si 3.49 1.24 -7.30; Ni -4.18 -1.10 -6.98; Ni -0.35 2.40 7.87; Si 3.46 0.09 7.63; Si 1.51 -0.57 -8.27; Si -4.13 1.24 -7.29; Si -2.30 -0.58 -8.27; Si -4.13 0.09 7.63; Ni -0.31 5.85 6.44; Si 1.54 -1.66 8.42; Ni 1.61 1.76 -8.42; Si -2.25 -1.66 8.40; Ni -2.19 1.76 -8.42; Ni 3.47 2.40 7.85; Ni 1.57 -3.92 7.87; Si -0.48 -2.29 -9.03; Ni -0.29 -4.55 -8.42; Si -0.34 4.66 8.42; Ni -0.37 -1.12 9.65; Si 1.56 2.93 9.14; Si -0.34 -3.39 9.14; Si -2.25 2.94 9.15; Si 3.33 -2.29 -9.03; Si 1.42 4.03 -9.03; Si -0.32 1.24 9.94; Si -0.39 5.74 -8.26; Ni 3.45 -1.10 9.63; Si 0.95 0.75 -10.36; Ni -4.16 -1.11 9.63; Ni 1.40 -1.70 -10.36; Si 3.49 1.24 9.94; Si -0.92 2.25 -10.36; Ni -2.41 -1.70 -10.36; Si -2.86 0.75 -10.36; Si -4.12 1.24 9.94; Si 2.88 2.25 -10.36; Si 1.52 -0.57 10.91; Si -2.29 -0.57 10.92; Si 0.98 -4.06 -10.36; Ni 1.61 1.76 11.06; Ni -0.51 4.61 -10.36; Ni -2.19 1.76 11.06; Si 4.76 0.75 -10.36; Si -0.48 -2.29 11.67; Ni -0.29 -4.55 11.06; Si -0.38 5.74 10.90; Si 3.33 -2.29 11.67; Si 1.42 4.03 11.67"}, "run_times": ["relaxations with the learned potential PET-MAD, which propose the guest's sites, 3 runs (96 to 126 atoms): 85 to 233 s each on 16 vCPUs (AMD EPYC).", "r²SCAN relaxation, 15 runs (96 to 126 atoms): 52 to 1,041 s each on 8 vCPUs (AMD EPYC, AMD EPYC 9755, Intel Xeon).", "r²SCAN single point, with a search for lower electronic states, in the DFT code, 2 runs (96 atoms): 416 to 1,245 s each on 8 vCPUs (AMD EPYC, Intel Xeon).", "PBEsol stresses of the perfect crystal, for its lattice, in the DFT code (3 atoms): 6 s on 16 vCPUs (AMD EPYC).", "PBEsol single point, with a search for lower electronic states, in the DFT code, 4 runs (96 to 126 atoms): 155 to 369 s each on 8 vCPUs (AMD EPYC, Intel Xeon).", "RPBE stresses of the perfect crystal, for its lattice, in the DFT code (3 atoms): 6 s on 16 vCPUs (AMD EPYC).", "RPBE single point, with a search for lower electronic states, in the DFT code, 4 runs (96 to 126 atoms): 210 to 682 s each on 8 vCPUs (AMD EPYC, Intel Xeon).", "r²SCAN single point, with a search for lower electronic states, in the DFT code (126 atoms): 53 s on one H200.", "r²SCAN single point, with a search for lower electronic states, in the DFT code, 4 runs (126 atoms): 32 to 47 s each on one H100.", "r²SCAN single point, with a search for lower electronic states, in the DFT code, 2 runs (126 atoms): 684 to 1,064 s each on 16 vCPUs (AMD EPYC, Intel Xeon).", "PBEsol single point, with a search for lower electronic states, in the DFT code (126 atoms): 384 s on 16 vCPUs (Intel Xeon).", "PBEsol single point, with a search for lower electronic states, in the DFT code, 2 runs (126 atoms): 21 to 24 s each on one H100.", "RPBE single point, with a search for lower electronic states, in the DFT code, 3 runs (126 atoms): 21 to 24 s each on one H100."]}